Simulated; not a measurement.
{"formula": "BaScCo4P4", "space_group": "P4/mmm", "property": "surface energy and work function", "of": {"face": "(1 0 1)", "termination": "P, with P at 0.27 Å and Co at 0.36 Å beneath it as cut"}, "method": {"name": "r²SCAN on a slab", "program": "dft", "known_error": "In our r²SCAN tests on four faces of Fe and Ni, work functions were 0.25 to 1.0 eV too low, and Fe's mean surface energy matched measurement; other magnets' are untested."}, "notes": ["The slab was started in the crystal's magnetic order, and no other was tried at the face.", "The surface stress is rough: in our test on one face of a metal, it went from 0.8 to 1.9 N/m with the mesh and the thickness.", "The moments are sizes, for each element's outermost atoms, however deep those lie. Each is within a sphere whose radius is about 0.4 of its atom's shortest bond, so a change in that bond at the face changes the value by that alone.", "The cut breaks 9.3 Ba–P (3.31 Å), 9.3 Co–Co (2.66 Å), 9.3 Co–P (2.18 to 2.21 Å), 9.3 Sc–P (2.90 Å), 4.7 Sc–Co (2.93 Å) and 2.3 P–P (2.29 Å) bonds per nm², for the two new faces together.", "The slab is bare and stoichiometric. A learned potential (PET-OMat) chose its cut and starting positions, from which r²SCAN relaxed it. A reconstruction may have been missed, and no other thickness was tried.", "The remaining notes are on the crystal's structure and ground state.", "r²SCAN puts the magnetic metals Cr, Fe and Co too low in energy beside many of their compounds, so one that has been made can seem unstable, most of all where that element is among its competing phases.", "r²SCAN can give a metal moments that are too large, or that the real one lacks, and can choose the wrong order."], "caution": "Some of these results are doubtful; see the notes after them.", "structure": {"cell": {"a": 3.761, "c": 10.761}, "sites": [["Ba", "1a", 0, 0, 0], ["Sc", "1d", 0.5, 0.5, 0.5], ["Co", "4i", 0, 0.5, 0.2914], ["P", "2g", 0, 0, 0.3935], ["P", "2h", 0.5, 0.5, 0.1835]], "relaxed_in": "r²SCAN", "starting_structure": "a calculated one, made by putting other elements into a structure from the Materials Project or the Crystallography Open Database and relaxing it with the learned potential PET-OMat", "slab": {"atoms": 30, "thickness_A": 10.7, "surface_cell": {"a": 3.76, "b": 11.4, "gamma": 90.0}}}, "values": {"surface_energy_J_per_m2": 1.4, "work_function_eV": 4.33, "tensile_surface_stress_averaged_over_directions_N_per_m": 0.7, "outer_atoms_move_out_from_slab_middle_A": {"P": -0.07}, "moment_within_spheres_of_topmost_atoms_μB": {"Co": 0.98}, "their_moment_within_spheres_in_the_crystal_μB": {"Co": 0.65}}, "ground_state": {"method": "r²SCAN", "program": "dft", "energy_above_hull_meV_per_atom": 22, "magnetic_order": "ferromagnetic", "kind_of_order_is_decided_in_this_method": false}, "notes_on_the_results": {"notes": ["Those differ slightly, which adds to the error of any difference between the runs, and can by itself fail a check.", "The remaining notes are on the crystal's structure and ground state.", "The magnetic order is undecided, since the lowest states are too close to rank with confidence."]}, "run_times": {"this_property": ["The learned potential PET-OMat, first guess at the structure, which DFT may not use (10 atoms): 9 s on 4 vCPUs (Intel Xeon).", "The learned potential PET-OMat, screening and relaxations of candidate slabs, 3 runs (at most 96 atoms): from 25 s (1 face) to 2.3 min (13 faces) on 16 vCPUs (Intel Xeon), summing to 3.5 min.", "r²SCAN relaxation in a fixed cell, 2 runs (spin-polarised, cell with vacuum): 15 s (20 atoms, 49 k-points, 4 steps) and 85 s (30 atoms, 40 k-points, 6 steps) on 16 vCPUs (AMD EPYC).", "r²SCAN single point (20 atoms, 121 k-points, spin-polarised, cell with vacuum): 74 s on 16 vCPUs (AMD EPYC).", "r²SCAN single point, 5 runs (spin-polarised): from 29 s (10 atoms, 1,620 k-points) to 2.2 min (30 atoms, 90 k-points, cell with vacuum) on 16 vCPUs, summing to 5.6 min.", "r²SCAN relaxation in a fixed cell (30 atoms, 40 k-points, spin-polarised, cell with vacuum, 5 steps): 20 min on 16 vCPUs (Intel Xeon).", "Together these used 8.4 vCPU-hours.", "These runs were for 3 cuts of its faces together."]}}